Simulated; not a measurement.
{"formula": "Y3Ag2Sn", "space_group": "Cmmm", "property": "optical response and colour of a metal", "method": {"name": "r²SCAN", "program": "dft", "known_error": "In our tests on 21 metals, its reflectance near 633 nm missed the measured one by 4 percentage points in the median, but by 19 to 28 in copper, TiN and AuAl₂, and in an earlier test by 38 in VN."}, "notes": ["The spectrum is that of independent particles, without local fields or spin–orbit coupling. The free electrons' damping isn't calculated, but taken as 0.1 eV. The transitions between bands are smeared by 0.1 eV, and their lifetimes, which would smooth peaks and dips, are left out.", "A reflectance is a flat surface's at normal incidence, and the colour is that of its mirror reflection in daylight. They and ε are means over polarisations. The film is free-standing and has that mean ε, and the sunlight is AM1.5G. The sphere is far smaller than the wavelength, and a value for a range is a mean over photon energy.", "r²SCAN puts the filled d bands of Ag too high, so any transitions from them begin too low, in a true metal by some tenths of an eV.", "The lowest plasmon is taken as the first energy at which ε₁ rises through zero with an ε₂ under 2, or under 5 if that zero is sharp. The strongest peak of energy loss can lie far higher. Over 8 eV ε₁ often grazes zero, so the plasmon can be many eV wide, and another zero could have counted. Its energy hasn't been tested against measurement."], "structure": {"cell": {"a": 5.11, "b": 15.55, "c": 3.761}, "sites": [["Y", "2a", 0, 0, 0], ["Y", "4i", 0, 0.33, 0], ["Ag", "4j", 0, 0.1722, 0.5], ["Sn", "2c", 0.5, 0, 0.5]], "relaxed_in": "r²SCAN", "starting_structure": "a calculated one from the Alexandria database"}, "values": {"unscreened_plasma_energy_of_free_electrons_eV": 3.63, "least_unscreened_plasma_energy_over_polarisations_eV": 3.47, "polarisation_of_plasmon_and_onset": "none, as they are those of the mean ε", "lowest_plasmon_eV": 11.72, "interband_onset_eV": null, "reflectance_percent": {"450 nm": 43, "550 nm": 49, "633 nm": 48, "650 nm": 48}, "permittivity_at_633_nm": {"ε1": 1.0, "ε2": 15}, "interband_ε2": {"0.5 eV": 46, "0.75 eV": 26, "1 eV": 16, "1.25 eV": 16, "1.5 eV": 17, "2 eV": 15, "3 eV": 11, "5 eV": 6.1}, "colour_CIELAB": {"L*": 75, "a*": -1, "b*": 5, "C*": 5}, "sunlight_absorbed_by_an_opaque_piece_percent": 48, "daylight_through_a_10_nm_film_percent": 31, "width_of_hyperbolic_range_eV": 0.0, "absorption_of_a_small_sphere_in_water_um2_per_um3": {"400 to 700 nm": 19, "700 to 1350 nm": 7.9}, "mean_interband_ε2_from_800_to_2500_nm": 22}, "ground_state": {"method": "r²SCAN", "program": "dft", "energy_above_hull_meV_per_atom": 91, "magnetic_order": "none"}, "notes_on_the_results": {"notes": ["The free electrons' plasma energy is 3.63 eV (3.7 along a, 3.5 along b and 3.7 along c). The mean ε₁ first rises through zero at 1.21 eV, but with an ε₂ of 16 that is too damped to count as a plasmon. The lowest zero that is sharp, or has little loss, is the plasmon at 11.72 eV.", "The mean ε₂ of the transitions between bands is already over 1 at 0.3 eV, the lowest energy that is looked at, so no onset is given. A clear window, in which it stays under 1 just above the plasmon, is looked for only where the plasmon lies under 5 eV.", "The absorption of a small sphere of it in water has no strong, clear peak between 0.5 and 5 eV, but rises to 69 μm² per μm³ by 5 eV. The sphere's plasmon needs ε₁ near −3.5 and a small ε₂.", "From 4.33 eV to 5.49 eV, ε₁ is negative for one polarisation and positive for another, and that is the widest of several such stretches. But to count as hyperbolic it has to be larger in size than ε₂ in both, and no such range is 0.05 eV wide. Within that stretch it comes nearest at 4.44 eV, where ε is −1.2 + 7.7i along a, −1.8 + 6.6i along b and 0.38 + 6.3i along c."]}, "run_times": {"this_property": ["r²SCAN single point with independent-particle optics (6 atoms, 384 k-points, 192-point k-mesh for the optics, 101 bands, k·p interpolation between the k-points): 54 s on 4 vCPUs (Intel Xeon)."]}}